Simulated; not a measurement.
{"material": "amorphous Ge₂₅Sb₂₅Se₅₀", "nominal_atomic_percent": {"Ge": 25.0, "Sb": 25.0, "Se": 50.0}, "how_its_cells_were_made": "A learned potential (a NEP) cooled 6 melts of about 96 atoms (starting temperature 1200 K) at 0.7 K/ps, under 0.3 GPa, and another, PET-MAD, annealed them. VASP, in r²SCAN+rVV10 without spin, then relaxed each glass's atoms and volume at 0 K. The melts were cooled under a load, which was chosen to bring six trial glasses near their measured densities. So fast a quench leaves more disorder than a real glass has, and the composition may really crystallise or unmix.", "cell": "Number 5 of 6. One cell's values scatter about the glass's.", "atoms_in_the_cell": {"Ge": 24, "Sb": 24, "Se": 48}, "structure": {"method": "A learned potential's quench, last relaxed in r²SCAN+rVV10 by our DFT code.", "cubic_cell_side_angstrom": 14.043, "positions_angstrom": {"Ge": [[3.22, 2.08, 9.9], [11.27, 2.5, 9.91], [5.96, 4.58, 9.62], [11.17, 6.14, 2.91], [5.88, 12.05, 2.84], [8.15, 8.25, 13.36], [0.52, 6.75, 4.62], [4.68, 12.79, 11.43], [1.3, 9.88, 11.49], [4.5, 7.94, 5.45], [3.78, 0.97, 12.05], [3.68, 5.26, 4.1], [10.61, 11.57, 0.42], [0.96, 3.15, 10.09], [11.7, 9.69, 5.77], [0.97, 0.72, 4.66], [1.34, 7.73, 6.8], [8.97, 5.82, 9.51], [8.12, 13.82, 5.22], [12.63, 0.95, 13.83], [12.48, 7.76, 8.52], [7.32, 12.89, 8.64], [6.68, 10.65, 6.01], [5.51, 4.34, 13.28]], "Sb": [[7.09, 7.15, 1.52], [13.56, 12.24, 2.25], [8.02, 4.72, 0.23], [13.98, 13.57, 7.83], [10.76, 12.8, 2.81], [13.92, 4.75, 8.22], [12.06, 12.49, 5.88], [1.14, 8.72, 2.95], [12.91, 8.8, 11.09], [13.87, 7.62, 0.49], [13.98, 4.08, 12.43], [12.04, 5.05, 10.44], [3.29, 11.95, 9.31], [5.6, 3.94, 2.88], [8.44, 5.16, 5.24], [1.84, 2.89, 1.2], [9.54, 8.29, 2.65], [5.65, 11.37, 13.56], [8.81, 0.84, 13.59], [4.35, 8.86, 13.06], [9.76, 10.54, 9.93], [4.1, 1.48, 2.37], [9.11, 2.16, 7.97], [10.63, 8.93, 0.05]], "Se": [[3.39, 9.09, 10.6], [13.81, 1.75, 6.44], [6.77, 6.45, 8.49], [3.26, 1.26, 4.85], [4.47, 5.23, 11.35], [6.44, 10.69, 8.39], [1.29, 12.22, 10.97], [4.15, 5.81, 6.36], [3.82, 5.02, 0.74], [9.07, 6.21, 12.41], [9.7, 12.82, 8.64], [6.5, 0.24, 6.91], [6.69, 13.98, 10.62], [10.66, 1.05, 1.48], [13.41, 1.23, 10.09], [1.83, 0.92, 13.39], [12.63, 9.77, 2.98], [7.09, 0.14, 3.08], [8.75, 11.49, 5.28], [1.19, 6.34, 12.65], [10.74, 2.18, 12.33], [10.0, 1.13, 5.57], [6.77, 3.26, 5.3], [1.74, 9.8, 13.81], [2.85, 0.31, 8.3], [7.98, 3.6, 10.42], [5.58, 1.91, 13.31], [9.08, 12.44, 12.86], [12.28, 6.47, 5.1], [4.83, 11.64, 4.94], [3.82, 7.53, 3.17], [12.82, 12.39, 13.67], [3.99, 12.28, 1.46], [10.21, 8.77, 8.01], [1.41, 4.57, 4.06], [1.52, 6.64, 8.94], [14.01, 1.27, 2.57], [9.91, 4.15, 3.36], [12.19, 11.18, 10.36], [4.69, 3.07, 8.31], [13.8, 9.55, 7.24], [10.06, 4.48, 7.24], [7.3, 10.46, 1.92], [12.64, 5.32, 1.25], [6.82, 9.23, 11.68], [3.08, 9.39, 6.63], [6.84, 8.38, 5.46], [0.68, 12.39, 5.26]]}}, "density": {"method": "The volume that VASP's r²SCAN+rVV10 gave after the learned potential's quench.", "known_error": "It was about 4% under the measured density in 32 chalcogenide glasses and films.", "g_per_cm3": 5.07}, "thermal_conductivity": {"method": "Calculated by the harmonic theory of Allen and Feldman, in r²SCAN+rVV10 without spin, by our plane-wave PAW DFT code. That relaxed the cell's atoms again at its volume, to 0.003 eV/Å, and found its force constants by perturbation theory, at 300 eV and Γ. They were interpolated to 4×4×4 wavevectors, with the long-ranged forces of the Born charges. A mode's diffusivity sums its couplings to the others by the heat flux, and we gave that sum's delta function a Gaussian's standard deviation of 0.39 meV, which is four spacings of the lower half of the modes. The modes have Bose–Einstein statistics, and the structure is frozen at every temperature. Anharmonicity, the long free paths of sound waves, any electrons' heat and a film's interfaces are left out.", "known_error": "It usually reads low, and it failed its check on changes. For about 35 chalcogenide glasses and films at room temperature, it gave a median of about 0.75 of the measured value, and 0.6 to 1.15 for eight in ten. Most bulk selenides read about 0.7, as did Ge₂Sb₂Te₅, the best-measured film, while one laboratory's films and two Te-rich glasses mostly read high. It followed the changes among bulk Ge–Ga–Se glasses, but among like tellurides it did worse than assuming none. Other temperatures are unchecked, and many such glasses soften or crystallise below 600 K.", "at_300_k_w_per_m_k": 0.166, "along_x_y_and_z_at_300_k_w_per_m_k": [0.169, 0.157, 0.173], "by_temperature_w_per_m_k": {"100 K": 0.151, "150 K": 0.16, "200 K": 0.164, "250 K": 0.165, "300 K": 0.166, "400 K": 0.167, "500 K": 0.168, "600 K": 0.168}}, "dielectric_response": {"method": "Perturbation theory in r²SCAN+rVV10 by our DFT code, on one shifted k-point, with the ions' part from the harmonic modes at Γ. One soft mode can dominate that part in a cell.", "known_error": "These weren't checked against measurements, and defect levels in a quenched cell's gap can inflate them. In 99 chalcogenide cells the electronic constant was a median 6% above that of a method in VASP, and the static one 9%. In this cell, the program warned that the k-points may be too few for this response.", "electronic_dielectric_constant": 11.9, "static_dielectric_constant": 29.0, "mean_born_charges_e": {"Ge": 2.19, "Sb": 1.82, "Se": -2.01}}, "run_times": ["r²SCAN+rVV10 relaxation, perturbation theory with a field and Allen–Feldman sums in our DFT code (96 atoms): 943 s on 16 vCPUs (AMD EPYC)."]}